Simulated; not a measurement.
{"material": "amorphous Si₃₆Ca₃₅Al₂₉ oxide", "nominal_atomic_percent": {"Al": 11.58, "Ca": 13.97, "O": 60.08, "Si": 14.37}, "how_its_cells_were_made": "The learned potential PET-MAD-S 1.6 cooled 6 melts of about 102 atoms (starting temperature 3700 to 4300 K) at 82 to 95 K/ps, with its pressure corrected to DFT's, to 45% of their starting temperature, and then to 300 K in a few ps. VASP, in r²SCAN+rVV10 without spin, then relaxed each glass's atoms and volume at 0 K. Springs kept the hot anions from pairing. So fast a quench leaves more disorder than a real glass has, and the composition may really crystallise or unmix.", "cells": 6, "density": {"method": "The volume that VASP's r²SCAN+rVV10 gave after the learned potential's quench.", "known_error": "It was 4% from the measured density (root mean square) in 45 oxide glasses and dense films.", "g_per_cm3": 2.82}, "thermal_conductivity": {"method": "Calculated by the harmonic theory of Allen and Feldman, in r²SCAN+rVV10 without spin, by our plane-wave PAW DFT code. That relaxed each cell's atoms again at its volume, to 0.003 eV/Å, and found its force constants by perturbation theory, at 500 eV and Γ. They were interpolated to 4×4×4 wavevectors, with the long-ranged forces of the Born charges. A mode's diffusivity sums its couplings to the others by the heat flux, and we gave that sum's delta function a Gaussian's standard deviation of 1.2 to 1.3 meV, which is four spacings of the lower half of the modes. The modes have Bose–Einstein statistics, and the structure is frozen at every temperature. Anharmonicity, the long free paths of sound waves, any electrons' heat and a film's interfaces are left out.", "known_error": "It usually reads low, and it failed its check on films. For about 55 bulk oxide glasses at room temperature, it gave a median 0.8 of the measured value, and 0.65 to 1.1 for eight in ten. About a quarter of those were measured as diffusivities, which we multiplied by our own heat capacities. For 19 oxide and nitride films the median was 0.8 too, but that range was 0.5 to 1.6, and it predicted the changes between one laboratory's films no better than assuming none. In–Zn and In–Ga–Zn oxides read 0.45 to 0.75, and no oxide of Hf or Zr could be checked. Other temperatures are nearly unchecked, and the cold values can be much lower still, as Si₃N₄'s was at 100 K.", "numerical_tests": "In tests on three to fourteen oxide cells each, other k-points, a higher cutoff or HSE06 moved the value at 300 K by under 2%. Twice the atoms moved Al₂O₃'s by 2%, and SiO₂'s by −1 ± 8%. VASP's force constants, with our own sum, agreed within 3% in two cells.", "at_300_k_w_per_m_k": 0.931, "its_standard_error_over_the_cells": 0.006, "by_cell_at_300_k_w_per_m_k": {"1": 0.939, "2": 0.921, "3": 0.928, "4": 0.937, "5": 0.948, "6": 0.91}, "thermal_diffusivity_at_300_k_mm2_per_s": 0.444, "by_temperature_w_per_m_k": {"100 K": 0.481, "150 K": 0.666, "200 K": 0.788, "250 K": 0.871, "300 K": 0.931, "400 K": 1.01, "500 K": 1.05, "600 K": 1.08}}, "minimum_thermal_conductivity": {"method": "Cahill and Pohl's formula, for comparison, with the speeds of sound from Voigt's averages of VASP's r²SCAN+rVV10 elastic constants. For those a learned potential proposed how the ions follow a strain.", "known_error": "For about 75 oxides and nitrides, the value at 300 K was a median 1.0 times the measured one, and 0.7 to 1.6 for eight in ten. Such cells' Young's moduli average about a fifth under the measured ones, so the speeds are probably a tenth low.", "longitudinal_and_transverse_speeds_km_per_s": [6.22, 3.44], "at_300_k_w_per_m_k": 1.1, "at_high_temperature_w_per_m_k": 1.3}, "thermodynamics": {"method": "Our harmonic sums over the same r²SCAN+rVV10 modes of our DFT code, at constant volume.", "known_error": "They weren't checked against measurements. They leave out anharmonicity, expansion, the glass transition and the configurational entropy.", "heat_capacity_j_per_g_k": {"100 K": 0.283, "150 K": 0.44, "200 K": 0.565, "250 K": 0.665, "300 K": 0.744, "400 K": 0.858, "500 K": 0.93, "600 K": 0.977}, "vibrational_entropy_at_300_k_j_per_k_and_mole_of_atoms": 16.3, "zero_point_energy_mev_per_atom": 87.1}, "vibrations": {"method": "Our sums over the same harmonic r²SCAN+rVV10 modes and Allen–Feldman diffusivities of our DFT code, with the cells pooled. A participation ratio is 1 where all atoms share a mode's energy equally.", "known_error": "They weren't checked against measurements. In four cells of various glasses, VASP's wavenumbers agreed within about 5 cm⁻¹ (root mean square). So small a cell describes the lowest band poorly, and overstates a localised mode's participation ratio.", "columns": ["per cent of the modes", "their mean diffusivity in mm²/s", "per cent of the conductivity at 300 K", "their mean participation ratio at Γ", "per cent of the infrared intensity at Γ, by the Born charges of every cell"], "by_wavenumber_per_cm": {"0 to 100": [5.8, 0.841, 16.2, 0.34, 0.8], "100 to 200": [15.8, 0.615, 31.3, 0.4, 3.6], "200 to 300": [15.8, 0.497, 23.6, 0.43, 7.1], "300 to 400": [13.2, 0.374, 13.3, 0.44, 7.9], "400 to 500": [11.4, 0.279, 7.4, 0.41, 11.1], "500 to 600": [7.7, 0.224, 3.4, 0.32, 6.4], "600 to 700": [6.3, 0.19, 1.9, 0.29, 5.9], "700 to 800": [5.3, 0.131, 0.9, 0.18, 8.9], "800 to 900": [4.0, 0.071, 0.3, 0.08, 11.5], "900 to 1000": [8.2, 0.154, 0.9, 0.15, 22.6], "1000 to 1100": [5.5, 0.227, 0.7, 0.15, 11.7], "1100 to 1200": [1.0, 0.112, 0.1, 0.03, 2.5]}}, "dielectric_response": {"method": "Perturbation theory in r²SCAN+rVV10 by our DFT code, on a shifted 2×2×2 mesh, with the ions' part from the harmonic modes at Γ. One soft mode can dominate that part in a cell, so these are medians over every cell.", "known_error": "These weren't themselves checked against measurements. In 356 oxide cells both constants were a median 2% above those of a method in VASP, whose static constant erred by about 25% against measured oxides. That one was 1.6 to 1.8 times too high for five of nine films with much La or Zr, and only 0.4 to 0.6 of the four highest measured constants, those of Nb₂O₅, SrTa₂O₆, LaLuO₃ and a bismuth borate.", "electronic_dielectric_constant": 2.68, "static_dielectric_constant": 8.3, "mean_born_charges_e": {"Al": 2.64, "Ca": 2.35, "O": -1.79, "Si": 3.04}}, "run_times": ["r²SCAN+rVV10 relaxation, perturbation theory with a field and Allen–Feldman sums in our DFT code, 6 runs (98 to 105 atoms): 381 to 470 s each on 16 vCPUs (AMD EPYC)."]}